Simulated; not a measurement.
{"formula": "Sr3Zn2O4Cl2", "space_group": "I4/mmm", "property": "spin–orbit splittings at the band edges", "method": {"name": "r²SCAN with spin–orbit coupling", "program": "dft", "known_error": "In our tests on 11 semiconductors with no atom heavier than tellurium, r²SCAN's split-off energies were typically 5% under the measured ones (in Carrier and Wei, arXiv:cond-mat/0403409), while its gaps are usually too narrow, and its spin splittings have had only one test against measurement (Sakano et al., arXiv:1205.3005)."}, "notes": ["The bands, and so the gap, were made self-consistent with spin–orbit coupling, with no atom moved.", "The crystal has an inversion, which with time reversal keeps every level twofold, so no band's spins are split.", "Coordinates of k are in the reciprocal axes of the conventional cell.", "The remaining notes are on the crystal's structure and ground state.", "The gap of an oxide of Zn, Cd, In or tetravalent Sn in r²SCAN is often half the real one."], "values": {"r²SCAN_gap_without_the_coupling_eV": 0.89, "r²SCAN_gap_with_the_coupling_eV": 0.89, "valence_top_at": "near k = (0.5, 0.5, 0.08)", "conduction_bottom_at": "Γ", "valence_spin_splitting_meV": 0, "valence_spin_splitting_coefficient_α_eV_Å": 0, "conduction_spin_splitting_meV": 0, "conduction_spin_splitting_coefficient_α_eV_Å": 0}, "structure": {"cell": {"a": 4.052, "c": 22.114}, "sites": [["Sr", "2a", 0, 0, 0], ["Sr", "4e", 0, 0, 0.1498], ["Zn", "4e", 0, 0, 0.4204], ["O", "8g", 0, 0.5, 0.0774], ["Cl", "4e", 0, 0, 0.2981]], "relaxed_in": "r²SCAN", "starting_structure": "a calculated one from the Open Quantum Materials Database"}, "ground_state": {"method": "r²SCAN", "program": "dft", "energy_above_hull_meV_per_atom": 60, "magnetic_order": "none"}, "notes_on_the_results": {"notes": ["Without the coupling, neither edge is a threefold level that lies clear of the other bands, so no split-off energy is given."]}, "run_times": {"this_property": ["r²SCAN+SOC single point with band energies (11 atoms, 49 k-points, with a search for the band edges over many further k-points): 14 s on 16 vCPUs (Intel Xeon)."]}}